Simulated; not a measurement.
{"formula": "W5RuIr6", "space_group": "Immm", "property": "Mössbauer parameters", "of": {"nucleus": "99Ru"}, "method": {"name": "r²SCAN", "program": "dft", "known_error": "In our tests its isomer shifts missed 11 measured ones by 0.06 mm/s on average, of a range of 1.9."}, "notes": ["The parameters are for atoms at rest. Velocities are for the γ ray of 89.4 keV. The coupling is eQVzz, for the excited level's tabulated quadrupole moment Q of +231 mb (Stone, IAEA, INDC(NDS)-0833, 2021).", "The isomer shift is against Ru metal, from the density at the nucleus by a straight line that is fitted to the measured shifts of 11 sites. Four of those are complex ions, which we calculated in salts of our own choice. We haven't compared this nucleus's calculated couplings with measured ones.", "Spin–orbit coupling is left out, which can move the gradients at and beside W and Ir. In our tests it moved some heavy elements' by next to nothing, and Bi's in Bi₂Se₃ by over half."], "caution": "Some of these results are doubtful; see the notes after them.", "structure": {"cell": {"a": 3.885, "b": 7.796, "c": 11.66}, "sites": [["W", "2a", 0, 0, 0], ["W", "4i", 0, 0, 0.3354], ["W", "4j", 0.5, 0, 0.1663], ["Ru", "2d", 0.5, 0, 0.5], ["Ir", "4h", 0, 0.2504, 0.5], ["Ir", "8l", 0, 0.251, 0.1663]], "relaxed_in": "r²SCAN", "starting_structure": "a calculated one from the Alexandria database"}, "values": {"sites": {"Ru": {"isomer_shift_mm_per_s": -0.15, "quadrupole_coupling_mm_per_s": 0.11, "Vzz_1e21_V_per_m2": 1.37, "asymmetry": 0.35, "Vzz_axis": "along a"}}}, "ground_state": {"method": "r²SCAN", "program": "dft", "energy_above_hull_meV_per_atom": 53, "magnetic_order": "none"}, "notes_on_the_results": {"notes": ["At Ru, a coarser mesh of k-points changes the quadrupole coupling by 0.02 mm/s.", "By Löwdin's projections, Ru's d orbitals hold 7.26 electrons, and dxy + dx²−y² − (dxz + dyz)/2 − dz² is +0.02, with z along the axis of Vzz. These counts move charge from anions to cations, so they compare only between sites with like neighbours, and to about 0.03 electron. A positive imbalance makes Vzz more positive, but uneven p orbitals, which aren't counted, often outweigh it."]}, "run_times": {"this_property": ["r²SCAN single point with electric field gradients, 2 runs (12 atoms): 11 s (540 k-points) and 26 s (1,080 k-points) on 16 vCPUs.", "r²SCAN single point (12 atoms, 540 k-points): 10 s on 16 vCPUs (AMD EPYC).", "Together these used 13 vCPU-minutes."]}}